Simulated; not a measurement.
{"formula": "Th2N2Te", "space_group": "I4/mmm", "property": "relaxed structure and formation energy", "method": {"name": "r²SCAN", "program": "our DFT code", "known_error": "On compounds other than oxides and halides in our tests, it missed measured formation enthalpies by 0.06 eV per atom and volumes by 1.6% on average. Its competing phases and elements may have used one too. Put on one zero, their energies agreed within 0.13 meV per atom in nine of ten, but about one magnetic run in fifty ended in another state."}, "notes": ["A learned potential took the relaxation's first steps, and DFT finished it. No distortion of lower symmetry was looked for, except any that an order of spins or orbitals brings, so the crystal may be unstable against one.", "The values with spin–orbit coupling rest on a further run, with no atom moved. All the others leave it out. In our tests on ThN and ThTe, the coupling raised the formation energy by 0.01 eV per atom in our DFT code, but by 0.06 and 0.03 in VASP.", "The hull is built from a list of measured and predicted phases of these elements, in the same method. Most of those were relaxed by a learned potential and then loosely by DFT, which in a few left the potential's cell as it was.", "In our tests the cohesive energies of Th to Cm missed by up to 1 eV per atom.", "The formation energy is relative to fcc Th, N₂ molecules and trigonal Te.", "Thorium has no stable isotope, so this crystal is radioactive.", "The gap in r²SCAN is typically 20 to 30% too narrow, by our tests.", "With spin–orbit coupling a gap in r²SCAN is usually too narrow, so it needn't be nearer the real one than the gap without."], "values": {"formation_energy_eV_per_atom": -2.082, "energy_above_hull_meV_per_atom": 0, "cohesive_energy_eV_per_atom": 6.83, "band_gap_eV": 2.04, "gap_is_direct": true, "least_direct_gap_eV": 2.04, "density_g_per_cm3": 9.28, "volume_Å3_per_atom": 22.19, "magnetic_order": "none", "formation_energy_with_spin_orbit_eV_per_atom": -2.077, "band_gap_with_spin_orbit_eV": 1.76, "least_direct_gap_with_spin_orbit_eV": 1.76, "dimensions_of_bonding": 3, "is_polar": false, "nearest_neighbours_Å": {"Th–N": 2.35, "Th–Te": 3.61}, "neighbours": {"Th": "4 N at 2.35 Å and 4 Te at 3.61 Å [ThN₄Te₄ square antiprism]", "N": "4 Th at 2.35 Å", "Te": "8 Th at 3.61 Å"}, "shortest_distances_of_other_pairs_Å": {"Th–Th": 3.69}, "lowest_mixture_of_other_formulas": [{"formula": "Th3N4", "space_group": "R-3m", "share_of_atoms": 0.7, "formation_energy_eV_per_atom": -1.84, "structure_is_from": "the Materials Project"}, {"formula": "ThTe2", "space_group": "Pnma", "share_of_atoms": 0.3, "formation_energy_eV_per_atom": -1.418, "structure_is_by_analogy": true}], "energy_above_that_mixture_meV_per_atom": -368}, "measured": ["Measured at an unlisted temperature: a = 4.094 Å and c = 13.014 Å (Benz and Zachariasen, Acta Crystallographica B 26, 823, 1970; COD 2106252). The relaxed volume is 1.7% larger. In the measured cell, the relaxed fractional coordinates put every atom within 0.10 Å of its measured place.", "Measured: density 9.44 g/cm³ ((Na0.25Bi0.75)2O2Cl type, X-ray density).", "Measured: volume 21.81 Å³/atom (diffraction)."], "structure": {"cell": {"a": 4.103, "c": 13.177}, "sites": [["Th", "4e", 0, 0, 0.3364], ["N", "4d", 0, 0.5, 0.25], ["Te", "2a", 0, 0, 0]], "relaxed_in": "r²SCAN", "before_relaxation": {"source": "a measured one from the Crystallography Open Database", "space_group": "I4/mmm", "cell": {"a": 4.094, "c": 13.014}, "sites": [["Th", "4e", 0, 0, 0.344], ["N", "4d", 0, 0.5, 0.25], ["Te", "2a", 0, 0, 0]]}}, "notes_on_the_results": {"notes": ["Through its 4 N and 4 Te, Th shares faces with 5 Th, edges with 8 Th, and corners with 8 Th.", "Learned potentials relaxed some other structures of this formula and put them higher, and DFT didn't calculate them. The nearest is in space group P-3m1, and is estimated to lie about 85 meV per atom higher.", "The relaxed crystal is itself among the listed phases, one from the Materials Project, and the Materials Project or the COD lists a sample in its space group.", "No moments survive from a start with parallel spins.", "The band gap is direct, at Γ."]}, "run_times": {"relaxation_and_ground_state": ["Our DFT code, r²SCAN single point, 3 runs (5 atoms): from 5 s (75 k-points) to 9 s (100 k-points, spin-polarised) on 4 vCPUs (AMD EPYC), summing to 20 s.", "Our DFT code, r²SCAN relaxation (5 atoms, 100 k-points, 6 steps): 9 s on 4 vCPUs (AMD EPYC).", "Our DFT code, r²SCAN single point with band energies, 2 runs (5 atoms, 100 k-points): 6 s (bands at 60 k-points) and 6 s (bands at 3 k-points) on 4 vCPUs (AMD EPYC).", "Our DFT code, r²SCAN+SOC single point with band energies (5 atoms, 75 k-points, bands at 9 k-points): 8 s on 4 vCPUs (AMD EPYC).", "Our DFT code, r²SCAN+SOC single point with band energies (5 atoms, 75 k-points, with a search for the band edges over many further k-points): 7 s on 16 vCPUs (AMD EPYC).", "Together these used 5.1 vCPU-minutes."]}}